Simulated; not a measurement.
{"formula": "BiAlRuO6", "space_group": "P4_2nm", "property": "lattice thermal conductivity", "of": {"temperature_K": 600}, "method": {"name": "the phonons' Boltzmann equation with three-phonon, four-phonon and isotope scattering but none by spins, and wave-like tunnelling between branches, on forces from r²SCAN", "program": "The DFT code, phono3py 4.13 and FourPhonon 1.3, with our own scripts for the force constants", "known_error": "In our test of r²SCAN near 300 K on 44 crystals that are bonded in three dimensions, it lay typically 13% above single crystals' measured values and 50% above polycrystals', and one in ten was off by a factor of 2. None of those was a metal or a magnet, or held hydrogen."}, "notes": ["The crystal is taken as perfectly ordered, and any mixing of its elements on one kind of site, as in a solid solution, would usually lower the conductivity, and greatly if their masses differ widely.", "The conductivity is a mean over directions, for the perfect lattice as it is at 0 K, whether or not that survives to this temperature.", "The force constants were fitted to the forces in 40 randomly displaced supercells, with Born charges found by perturbation theory with PBEsol+U, on the crystal as relaxed in that, with a U of 3.5 eV on Ru.", "The forces are those of the antiferromagnetic state that was calculated, at 0 K. Heat that the spins carry is left out, and so is their scattering of phonons. That scattering would lower the lattice's part, above all where the spins are disordered. In our test at 300 K, MnF₂, MnO and MnTe, and NiO and Fe₂O₃ with a U, came out at 0.7 to 1.4 times their measured conductivities, but Cr₂O₃ at 3.4 times.", "The strongest bonds set the cubic forces' share, which says little of a loosely held atom.", "The carriers' medians are weighted by the heat that each mode carries, and that of the free path needn't be the product of the other two. These medians follow whichever modes still carry the heat, so more scattering can raise them.", "Branches are counted from the lowest at each wavevector.", "The phonons' mesh has 405 wavevectors, and a listed mode's share of the heat is that of all its equivalent wavevectors together. The modes nearest Γ also stand for the longer waves that the mesh misses, so their shares, and those of the lowest frequencies, depend on the mesh.", "Tunnelling between branches is in the conductivity, and is left out of the shares of the heat and of the medians.", "The heat capacity and the diffusivity too are the vibrations' alone.", "Wavevectors q are in the reciprocal axes of the conventional cell.", "The vibrations are calculated without spin–orbit coupling, which can shift them with such heavy atoms.", "The remaining notes are on the crystal's structure and ground state.", "The magnetic orders were compared without spin–orbit coupling, which is strong on Ru, and can change which is lowest.", "r²SCAN can choose the wrong magnetic order, or give one to a crystal that really has none."], "caution": "The crystal's structure or ground state is in some doubt; see the notes after the results.", "structure": {"cell": {"a": 4.628, "c": 9.343}, "sites": [["Bi", "2a", 0, 0, 0], ["Al", "2a", 0, 0, 0.3321], ["Ru", "2a", 0, 0, 0.6661], ["O", "4c", 0.177, 0.177, 0.4933], ["O", "4c", 0.1995, 0.1995, 0.1801], ["O", "4c", 0.2031, 0.2031, 0.82]], "relaxed_in": "r²SCAN", "starting_structure": "a calculated one from the Alexandria database"}, "values": {"conductivity_W_per_m_K": 5.5, "conductivity_by_axis_W_per_m_K": {"a": 5.0, "b": 5.0, "c": 6.4}, "isotopically_pure_conductivity_W_per_m_K": 5.5, "conductivity_in_100_nm_grains_W_per_m_K": 3.8, "conductivity_by_axis_within_one_100_nm_grain_W_per_m_K": {"a": 3.8, "b": 3.8, "c": 4.0}, "frequency_below_which_heat_is_carried_in_100_nm_grains_cm-1": {"50%": 87, "90%": 270}, "percent_of_heat_by_the_lowest_three_branches_in_100_nm_grains": 60, "lattice_thermal_diffusivity_mm2_per_s": 1.6, "isochoric_heat_capacity_MJ_per_m3_K": 3.42, "heat_carriers": {"median_free_path_nm": 33, "median_speed_km_per_s": 3.2, "median_lifetime_ps": 8.0, "percent_of_heat_capacity_that_carries_half_the_heat": 0.52}, "frequency_below_which_heat_is_carried_cm-1": {"50%": 70, "90%": 205}, "percent_of_heat_by_frequency_cm-1": {"0 to 50": 30, "50 to 100": 41, "100 to 150": 15, "150 to 200": 4, "200 to 250": 3, "250 to 300": 3, "300 to 350": 1, "over 350": 4}, "percent_of_heat_by_branch": {"1": 32, "2": 17, "3": 22, "4": 4, "5": 8, "6": 2, "7 to 54": 15}, "modes_that_carry_the_most_heat": [{"branch": 3, "at": "q = (0, 0, 1/5)", "equivalent_wavevectors": 2, "frequency_cm-1": 55, "speed_km_per_s": 7.5, "lifetime_ps": 38, "percent_of_heat": 7.4}, {"branch": 1, "at": "q = (1/9, 0, 0)", "equivalent_wavevectors": 4, "frequency_cm-1": 31, "speed_km_per_s": 3.7, "lifetime_ps": 52, "percent_of_heat": 5.7}, {"branch": 3, "at": "q = (1/9, 0, 1/5)", "equivalent_wavevectors": 8, "frequency_cm-1": 72, "speed_km_per_s": 6.2, "lifetime_ps": 10, "percent_of_heat": 5.2}, {"branch": 1, "at": "q = (1/9, 0, 1/5)", "equivalent_wavevectors": 8, "frequency_cm-1": 39, "speed_km_per_s": 3.5, "lifetime_ps": 23, "percent_of_heat": 3.6}, {"branch": 1, "at": "q = (1/9, 1/9, 1/5)", "equivalent_wavevectors": 8, "frequency_cm-1": 38, "speed_km_per_s": 3.0, "lifetime_ps": 35, "percent_of_heat": 3.6}, {"branch": 3, "at": "q = (1/9, 0, 0)", "equivalent_wavevectors": 4, "frequency_cm-1": 46, "speed_km_per_s": 5.5, "lifetime_ps": 14, "percent_of_heat": 3.4}, {"branch": 1, "at": "q = (0, 0, 1/5)", "equivalent_wavevectors": 2, "frequency_cm-1": 27, "speed_km_per_s": 3.7, "lifetime_ps": 56, "percent_of_heat": 2.6}, {"branch": 2, "at": "q = (0, 0, 1/5)", "equivalent_wavevectors": 2, "frequency_cm-1": 27, "speed_km_per_s": 3.7, "lifetime_ps": 56, "percent_of_heat": 2.6}], "heat_capacity_weighted_anharmonic_linewidth_percent_of_frequency": 2.8, "cubic_forces_at_classical_thermal_displacements_percent_of_harmonic": 18, "four_phonon_percent_of_heat_carrying_phonons_scattering": 6, "tunnelling_percent_of_conductivity": 9}, "ground_state": {"method": "r²SCAN", "program": "dft", "energy_above_hull_meV_per_atom": 53, "magnetic_order": "antiferromagnetic"}, "notes_on_the_results": {"notes": ["The conductivity would be 6% higher without four-phonon scattering, and unchanged in the relaxation-time approximation.", "Our own correction for the longest sound waves, which phono3py's mesh samples poorly, gives 15% of the conductivity.", "The grains' walls are taken to scatter every phonon. The conductivity in grains includes 0.52 W/(m K) of tunnelling, which was calculated again with the walls' scattering added to the modes' widths. The values by axis within one grain include tunnelling.", "Tunnelling isn't calculated again for the mean values without four-phonon scattering and with one isotope of each element, but is held at 0.52 W/(m K).", "By the fitted force constants, the lowest optical mode at Γ is 88 cm⁻¹, moving the atoms mostly perpendicular to c, with 86% of its kinetic energy on Bi; and the lowest mode of the waves that double the cell, at Z, is 58 cm⁻¹, moving the atoms mostly perpendicular to c, with 65% of its kinetic energy on Bi, 17% on Ru and 14% on O. A mode can be low because its atoms are heavy, so these shares needn't show which atom is held most loosely.", "A separate calculation of its harmonic spectrum, by frozen waves, found no imaginary mode at its own wavevectors.", "The remaining notes are on the crystal's structure and ground state.", "The ground state's band edges weren't searched for again with spin–orbit coupling, so its gap with that may be too wide.", "Without a U, the gap in r²SCAN of a compound with moments on an open d shell can be several times too narrow."]}, "run_times": {"this_property": ["Drawing of randomly displaced supercells: 4 s on 4 vCPUs (AMD EPYC).", "r²SCAN single point, 44 runs (spin-polarised): from 31 s (108 atoms, 2×2×2 k-mesh) to 5.7 min (180 atoms, 6 k-points) on 16 vCPUs, summing to 96 min.", "PBEsol+U single point, 2 runs (36 atoms, 32 k-points, spin-polarised): 32 to 38 s each on 4 vCPUs (Intel Xeon).", "PBEsol+U single point, 2 runs (36 atoms, spin-polarised): 17 s (100 k-points) and 27 s (128 k-points) on 16 vCPUs (Intel Xeon).", "PBEsol+U search for the lowest filling of the orbitals (36 atoms, 9 k-points, spin-polarised, light settings): 53 s on 4 vCPUs (Intel Xeon).", "PBEsol+U relaxation (36 atoms, 75 k-points, spin-polarised, 6 steps): 15 s on 16 vCPUs (AMD EPYC).", "PBEsol+U single point with band energies, 2 runs (36 atoms, 100 k-points, spin-polarised): 23 s (bands at 35 k-points) and 35 s (bands at 11 k-points) on 16 vCPUs.", "PBEsol+U DFPT permittivity and Born charges with their ground state (36 atoms, 75 k-points, further k-points of its own for the field's response, spin-polarised): 93 s on 16 vCPUs (AMD EPYC).", "phono3py and FourPhonon, phonon Boltzmann transport with three-phonon scattering and randomly sampled four-phonon processes, after a fit of force constants to given forces (18 atoms, 405 three-phonon q-points): 3.0 min on 16 vCPUs (Intel Xeon).", "Together these used 27 vCPU-hours."]}}